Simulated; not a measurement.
{"formula": "Rb2TiO3", "space_group": "Cmcm", "property": "effective masses", "method": {"name": "r²SCAN without spin–orbit coupling or phonons, as the bare bands' conductivity masses, averaged over each edge's carriers at 300 K", "program": "The DFT code and BoltzTraP2 26.3.1", "known_error": "We have no test on bands as narrow as its holes', whose masses depend strongly on the functional, and whose real carriers often hop as small polarons, while in our tests the electrons' masses of 12 semiconductors were 8% off HSE06's."}, "notes": ["A carrier's mass is the harmonic mean over directions.", "The distance to the next band is the least at one k-point, among the states within 0.1 eV of the edge.", "Values are capped at 50 mₑ. A heavier mass is only rough, and the interpolation's noise can make it far too light.", "Coordinates of k are in the reciprocal axes of the conventional cell.", "The remaining notes are on the crystal's structure and ground state.", "In a wide-gap oxide of Ti, V, Nb, Ta, Mo or W, the gap in r²SCAN is typically 0 to 15% below the measured edge of absorption, by our tests."], "structure": {"cell": {"a": 10.479, "b": 7.288, "c": 5.482}, "sites": [["Rb", "8g", 0.1618, 0.1496, 0.25], ["Ti", "4c", 0, 0.581, 0.25], ["O", "4c", 0, 0.8234, 0.25], ["O", "8e", 0.3795, 0, 0]], "relaxed_in": "r²SCAN", "starting_structure": "a calculated one from the Open Quantum Materials Database"}, "values": {"electron_mass_mₑ": 2.1, "electron_masses_by_direction_mₑ": {"along c": 1.1, "along a": 2.9, "along b": 6.3}, "electron_density_of_states_mass_mₑ": 2.3, "effective_density_of_conduction_states_at_300_K_per_cm3": 9e+19, "conduction_bottom_at": "zone-boundary point k = (1, 0, 0)", "distance_to_the_next_conduction_band_eV": 0.6, "hole_mass_mₑ": 3.7, "hole_masses_by_direction_mₑ": {"along c": 1.4, "along b": 16, "along a": "over 50"}, "hole_density_of_states_mass_mₑ": 9.6, "effective_density_of_valence_states_at_300_K_per_cm3": 7.5e+20, "valence_top_at": "near k = (0.6, 0, 0)", "distance_to_the_next_valence_band_eV": 0.0}, "ground_state": {"method": "r²SCAN", "program": "dft", "energy_above_hull_meV_per_atom": 0, "magnetic_order": "none"}, "notes_on_the_results": {"notes": ["The valence band comes within 0.02 eV of its top at the zone-boundary point k = (1, 0, 0) too.", "Holes, whose edge lies at a point near k = (0.6, 0, 0): 1.35 mₑ along c, 16.3 along b and 78 along a, with a harmonic mean of 3.67. Their band comes within 0.02 eV of that edge at the zone-boundary point k = (1, 0, 0), where the gap counts as direct. Their density-of-states mass, with all bands and valleys, is 9.63 mₑ. At the edge's own wavevector, the next band lies 0.04 eV lower. Among the states within 0.1 eV of the edge, that vertical distance falls to zero."]}, "run_times": {"this_property": ["r²SCAN single point with band energies, 2 runs (12 atoms, 75 k-points): 10 s (bands at 1 k-point) and 14 s (bands at 48 k-points) on 4 vCPUs (Intel Xeon).", "r²SCAN single point with band energies, 4 runs (12 atoms, 75 k-points): from 8 s to 19 s (both of those: bands at 320 k-points) on 16 vCPUs, summing to 56 s.", "BoltzTraP2, band interpolation and Boltzmann transport (12 atoms, 6 bands, 517 irreducible k-points): 5 s on 4 vCPUs (AMD EPYC).", "Together these used 17 vCPU-minutes."]}}